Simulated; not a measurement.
{"formula": "HfAu4Zn2", "space_group": "R-3m", "property": "plasma frequency and Fermi velocity", "method": {"name": "r²SCAN", "program": "The DFT code and BoltzTraP2 26.3.1", "known_error": "In our tests on 28 metals, its plasma frequencies missed the measured ones by 13% in the median and were mostly too high, most of all in the magnets Fe and FeSn, at 1.7 and 2.6 times the measured."}, "notes": ["BoltzTraP2 interpolated the bands from 512 irreducible k-points. The sums over the Fermi surface are at 300 K, without spin–orbit coupling. The plasma frequency is Drude's, unscreened. All electrons are taken to have one mean free path λ, which isn't calculated. Correlations that make electrons heavier are left out."], "structure": {"cell": {"a": 4.488, "c": 21.285}, "sites": [["Hf", "3a", 0, 0, 0], ["Au", "6c", 0, 0, 0.1317], ["Au", "6c", 0, 0, 0.3955], ["Zn", "6c", 0, 0, 0.2568]], "relaxed_in": "r²SCAN", "starting_structure": "a calculated one from the Alexandria database"}, "values": {"plasma_frequency_eV": 5.23, "rms_fermi_velocity_1e5_m_per_s": 6.94, "resistivity_times_mean_free_path_1e-16_ohm_m2": 13.2, "lowest_plasma_frequency_eV": 4.1, "highest_plasma_frequency_eV": 5.71, "resistivity_times_mean_free_path_along_best_axis_1e-16_ohm_m2": 11.1, "resistivity_times_mean_free_path_along_worst_axis_1e-16_ohm_m2": 21.2}, "ground_state": {"method": "r²SCAN", "program": "dft", "energy_above_hull_meV_per_atom": 103, "magnetic_order": "none"}, "notes_on_the_results": {"notes": ["The plasma frequency is 5.71 eV in the ab plane and 4.10 along c, with a root mean square of 5.23. On their own k-mesh, these sums have 0.38 states per eV and atom at the Fermi level.", "The resistivity times λ is 11.1 × 10⁻¹⁶ Ω m² in the ab plane and 21.2 along c, with a harmonic mean of 13.2."]}, "run_times": {"this_property": ["r²SCAN single point with band energies, 2 runs (7 atoms, 392 k-points): 19 s (bands at 88 k-points) and 31 s (bands at 213 k-points) on 4 vCPUs (Intel Xeon).", "r²SCAN single point with band energies, 3 runs (7 atoms, 392 k-points): from 11 s to 16 s (both of those: bands at 320 k-points) on 16 vCPUs (Intel Xeon), summing to 42 s.", "BoltzTraP2, band interpolation and Boltzmann transport, 3 runs (7 atoms, 5 bands): from 7 s (88 irreducible k-points) to 10 s (512 irreducible k-points) on 4 vCPUs (AMD EPYC), summing to 25 s.", "Together these used 16 vCPU-minutes."]}}